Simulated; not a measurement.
{"subject": "Diffusion of Nb along the coincidence interface of Rh(111) with Al-terminated α-Al2O3(0001)", "series": ["Solutes and the host's own atoms diffusing along the coincidence interface of Rh(111) with Al-terminated α-Al2O3(0001), in which the moving element changes", "Diffusion of Nb along interfaces of Rh (fcc), in which the liner or cap changes"], "method": "Plane-wave PAW r²SCAN, at a cutoff of 540 eV, with no spin–orbit coupling, zero-point energy, tunnelling or entropy. The periodic cell has 164 sites and one defect, 9.3 Å from its images. Its size is fixed, as are the atoms at its second interface, 15.2 Å away through the Rh and 9.7 Å on the other side. The perfect crystal's cell has 108 sites, and meshes that are about as dense. A learned potential proposed the defect's forms and the hops between them, some of several atoms at once, from 4.5 Å into the Rh, where heights are negative, to 1.0 Å beyond the interface. The guest wasn't tried on the sites of the Al2O3 or inside that, where it may lie lower. An optimiser of ours then relaxed on r²SCAN's forces the forms that might be lowest, and the forms and saddles of the lowest routes, aiming at 0.03 eV/Å, on 6 k-points and with a Gaussian smearing of 0.25 eV. Those runs had no spin. It passed by those of the host's hops that the potential, corrected by the case's DFT results, put about 0.3 eV or more under their route's top. Hops in which atoms pass from site to site in a ring round the cell were left out. Each relaxed hop was traced from end to end, in steps that move no atom by more than about 1 Å, so a short one may have no points but its ends and its top. No frequencies were calculated. Each energy is a single point on 33 k-points, with a search for lower electronic states, extrapolated from a smearing of 0.15 eV. There the program solves a few k-points and interpolates to the rest, and the search's trials take a coarser mesh. The other methods are such single points on r²SCAN's deciding structures, on 33 k-points, scaled to their own volume of Rh: PBEsol (510 eV, lengths × 0.9943) and RPBE (510 eV, lengths × 1.0142). Lengths, charges and moments are r²SCAN's. A route is a chain of hops that carries Nb on without end, at least partly along the named direction, and its migration barrier is its highest point over that defect's lowest form. A guest and its vacancy or extra atom travel together, within about half the cell's width, so routes on which they part are left out. Each activation energy counts from the lowest state in its own cell, so where the interface binds the mover it can have a higher one than the crystal and still carry more. An activation energy adds the cost of forming that defect from the lowest state of Nb in the same cell, with the host's atoms taken from or given to the perfect crystal.", "known_errors": "In random cases without a gap, a second search, twice as hard and on another potential, changed the easiest direction's value by 0.03 eV on average (2% of the mean value), and by over 0.1 eV in 4 of 32, and the other direction's by 0.02 eV on average (1% of the mean value), and by over 0.1 eV in 3 of 32. In tests, mostly of metals' grain boundaries, a new search in a cell of about twice the area changed the easiest direction's value by 0.15 eV on average (8% of the mean value), and by over 0.1 eV in 7 of 12, and the other direction's by 0.13 eV on average (6% of the mean value), and by over 0.1 eV in 3 of 11. One ordered boundary or interface at 0 K isn't a real one, which is more disordered and has many routes.", "lab_check": "This sort missed its lab check, of activation energies along wires' interfaces. Differences between liners or caps were off by 0.39 eV, or 128% of their measured size. Real liners and caps are often amorphous, and ours are crystals.", "clean_interface": {"method": "r²SCAN", "surface_cells_of_wire_and_partner": [3, 1], "angle_between_their_shortest_lattice_vectors_deg": 30.0, "wire_strain_percent": 0, "partner_principal_strains_percent": [-2.2, -2.2], "wire_thickness_A": 15.2, "partner_thickness_A": 9.7, "wire_atoms_in_a_full_layer": 12, "wire_atoms_added_at_the_interface": 0, "wires_outer_layers": [{"atoms": 12, "spacing_from_the_partners_first_layer_A": 1.94}], "pairs_across_the_interface": {"Rh-Al": {"shortest_A": 2.54, "within_3.16_A": {"pairs_per_nm2": 16.0, "mean_A": 2.54}}, "Rh-O": {"shortest_A": 2.33, "within_2.5_A": {"pairs_per_nm2": 16.0, "mean_A": 2.33}}}, "work_of_separation_J_m2": 1.43, "work_of_parting_one_layer_within_the_wire_J_m2": 4.7, "found_by": "learned potentials' searches over translations and the number of the wire's atoms, with the lowest forms relaxed in r²SCAN. The orientation and termination were chosen, and the interface was kept sharp.", "works_between_the_materials": "They're of this form in a slab with the oxide's far face bare, since a second interface raises them."}, "in_the_perfect_crystal": [{"defect": "Nb on a site", "searched": {"PET-MAD": {"starts": 5, "forms": 1}, "r²SCAN": {"forms": 1}}, "forms": [{"form": "A", "Nb": {"neighbours_A": {"Rh": [2.69, 2.69, 2.69, 2.69, 2.69, 2.69, 2.69, 2.69, 2.69, 2.69, 2.69, 2.69]}, "next_atom_beyond_those_A": 3.8, "Voronoi_volume_A3": 13.8, "from_the_nearest_Rh_site_A": 0.0, "Bader_charge_e": 1.52}, "over_the_lowest_form_eV": {"r²SCAN": 0.0}}], "lowest_form_over_the_lowest_state_of_Nb_here_eV": {"r²SCAN": 0.0, "PBEsol": 0.0, "RPBE": 0.0}}, {"defect": "Nb in place of Rh, with one Rh vacancy", "searched": {"PET-MAD": {"starts": 20, "forms": 7, "paths": 22}, "r²SCAN": {"forms": 5, "paths": 2, "further_tops_looked_at": 4}}, "forms": [{"form": "A", "Nb": {"neighbours_A": {"Rh": [2.67, 2.67, 2.67, 2.67, 2.69, 2.69, 2.7, 2.71, 2.71, 2.71, 2.71, 2.75]}, "next_atom_beyond_those_A": 3.76, "Voronoi_volume_A3": 13.8, "from_the_nearest_Rh_site_A": 0.05, "Bader_charge_e": 1.52}, "emptiest_Rh_site_before_it_was_emptied": {"neighbours_A": {"Rh": [2.69, 2.69, 2.69, 2.69, 2.69, 2.69, 2.69, 2.69, 2.69, 2.69, 2.69, 2.69]}, "next_atom_beyond_those_A": 3.8, "Voronoi_volume_A3": 13.7}, "nearest_atom_to_that_site_now_A": 2.62, "Nb_to_that_A": 5.32, "over_the_lowest_form_eV": {"r²SCAN": 0.0}}, {"form": "B", "Nb": {"neighbours_A": {"Rh": [2.69, 2.69, 2.69, 2.69, 2.69, 2.69, 2.69, 2.69, 2.69, 2.69, 2.69, 2.69]}, "next_atom_beyond_those_A": 3.79, "Voronoi_volume_A3": 13.8, "from_the_nearest_Rh_site_A": 0.0, "Bader_charge_e": 1.52}, "emptiest_Rh_site_before_it_was_emptied": {"neighbours_A": {"Rh": [2.69, 2.69, 2.69, 2.69, 2.69, 2.69, 2.69, 2.69, 2.69, 2.69, 2.69, 2.69]}, "next_atom_beyond_those_A": 3.8, "Voronoi_volume_A3": 13.7}, "nearest_atom_to_that_site_now_A": 2.62, "Nb_to_that_A": 7.11, "over_the_lowest_form_eV": {"r²SCAN": 0.07}}, {"form": "C", "Nb": {"neighbours_A": {"Rh": [2.63, 2.63, 2.63, 2.63, 2.69, 2.69, 2.74, 2.74, 2.74, 2.74, 2.76]}, "next_atom_beyond_those_A": 3.69, "Voronoi_volume_A3": 14.9, "from_the_nearest_Rh_site_A": 0.1, "Bader_charge_e": 1.51}, "emptiest_Rh_site_before_it_was_emptied": {"neighbours_A": {"Rh": [2.69, 2.69, 2.69, 2.69, 2.69, 2.69, 2.69, 2.69, 2.69, 2.69, 2.69, 2.69]}, "next_atom_beyond_those_A": 3.8, "Voronoi_volume_A3": 13.7}, "nearest_atom_to_that_site_now_A": 2.59, "Nb_to_that_A": 2.59, "over_the_lowest_form_eV": {"r²SCAN": 0.13}}, {"form": "D", "Nb": {"neighbours_A": {"Rh": [2.68, 2.68, 2.68, 2.68, 2.69, 2.69, 2.69, 2.69, 2.69, 2.69, 2.71, 2.71]}, "next_atom_beyond_those_A": 3.79, "Voronoi_volume_A3": 13.8, "from_the_nearest_Rh_site_A": 0.0, "Bader_charge_e": 1.51}, "emptiest_Rh_site_before_it_was_emptied": {"neighbours_A": {"Rh": [2.69, 2.69, 2.69, 2.69, 2.69, 2.69, 2.69, 2.69, 2.69, 2.69, 2.69, 2.69]}, "next_atom_beyond_those_A": 3.8, "Voronoi_volume_A3": 13.7}, "nearest_atom_to_that_site_now_A": 2.64, "Nb_to_that_A": 4.65, "over_the_lowest_form_eV": {"r²SCAN": 0.18}}], "lowest_form_over_the_lowest_state_of_Nb_here_eV": {"r²SCAN": 1.7, "PBEsol": 1.94, "RPBE": 1.6}, "main_hops": [{"hop": 1, "between_forms": ["C", "C"], "atoms_that_move_A": [["Nb", 2.48]], "Nb_at_the_top": {"neighbours_A": {"Rh": [2.44, 2.45, 2.45, 2.45]}, "next_atom_beyond_those_A": 2.93, "Voronoi_volume_A3": 17.2, "Bader_charge_e": 1.52}, "top_over_its_two_ends_eV": {"r²SCAN": [1.54, 1.54]}, "top_over_the_lowest_form_eV": {"r²SCAN": 1.66}}, {"hop": 2, "between_forms": ["C", "D"], "atoms_that_move_A": [["Rh", 2.61]], "Rh_at_the_top": {"neighbours_A": {"Rh": [2.46, 2.46, 2.47, 2.47, 2.88, 2.89, 2.91, 2.93]}, "next_atom_beyond_those_A": 3.46, "Voronoi_volume_A3": 17.2, "Bader_charge_e": 0.05}, "top_over_its_two_ends_eV": {"r²SCAN": [1.85, 1.8]}, "top_over_the_lowest_form_eV": {"r²SCAN": 1.98}}], "lowest_route_in_any_direction": {"hops_in_a_repeat": 7, "repeat_A": 2.69, "highest_hop": 2, "migration_barrier_eV": {"r²SCAN": 1.98, "PBEsol": 2.09, "RPBE": 1.83}}}, {"defect": "Nb as an interstitial, or on a site beside an interstitial Rh atom", "not_calculated": "The learned potential put this defect's forms, and any routes that it found, over 1 eV above another's."}], "at_the_interface": [{"defect": "Nb on a site", "searched": {"PET-MAD": {"starts": 20, "forms": 5}, "r²SCAN": {"forms": 2}}, "forms": [{"form": "A", "Nb": {"height_A": -0.84, "neighbours_A": {"O": [2.11]}, "next_atom_beyond_those_A": 2.63, "Voronoi_volume_A3": 13.6, "from_the_nearest_Rh_site_A": 0.14, "Bader_charge_e": 1.64, "moment_muB": -0.0}, "host_atoms_well_off_their_sites": 1, "over_the_lowest_form_eV": {"r²SCAN": 0.0}}]}, {"defect": "Nb in place of Rh, with one Rh vacancy", "searched": {"PET-MAD": {"starts": 82, "forms": 64, "paths": 174}, "r²SCAN": {"forms": 9, "paths": 8, "further_tops_looked_at": 3}}, "forms": [{"form": "A", "Nb": {"height_A": -0.87, "neighbours_A": {"O": [2.12]}, "next_atom_beyond_those_A": 2.61, "Voronoi_volume_A3": 13.6, "from_the_nearest_Rh_site_A": 0.13, "Bader_charge_e": 1.67, "moment_muB": -0.0}, "emptiest_Rh_site_before_it_was_emptied": {"height_A": -0.97, "neighbours_A": {"O": [2.33], "Al": [2.54], "Rh": [2.61, 2.61, 2.62, 2.62, 2.66, 2.67, 2.71, 2.84, 2.84]}, "next_atom_beyond_those_A": 3.47, "Voronoi_volume_A3": 13.5}, "nearest_atom_to_that_site_now_A": 2.32, "Nb_to_that_A": 5.25, "host_atoms_well_off_their_sites": 1, "over_the_lowest_form_eV": {"r²SCAN": 0.0}}, {"form": "B", "Nb": {"height_A": -0.85, "neighbours_A": {"O": [2.12]}, "next_atom_beyond_those_A": 2.58, "Voronoi_volume_A3": 14.5, "from_the_nearest_Rh_site_A": 0.18, "Bader_charge_e": 1.63, "moment_muB": -0.0}, "emptiest_Rh_site_before_it_was_emptied": {"height_A": -0.97, "neighbours_A": {"O": [2.33], "Al": [2.54], "Rh": [2.61, 2.61, 2.62, 2.62, 2.66, 2.67, 2.71, 2.84, 2.84]}, "next_atom_beyond_those_A": 3.47, "Voronoi_volume_A3": 13.5}, "nearest_atom_to_that_site_now_A": 2.31, "Nb_to_that_A": 2.51, "host_atoms_well_off_their_sites": 1, "over_the_lowest_form_eV": {"r²SCAN": 0.14}}, {"form": "C", "Nb": {"height_A": -0.87, "neighbours_A": {"O": [2.13]}, "next_atom_beyond_those_A": 2.6, "Voronoi_volume_A3": 14.6, "from_the_nearest_Rh_site_A": 0.1, "Bader_charge_e": 1.63, "moment_muB": -0.0}, "emptiest_Rh_site_before_it_was_emptied": {"height_A": -0.97, "neighbours_A": {"O": [2.33], "Al": [2.54], "Rh": [2.61, 2.61, 2.62, 2.62, 2.66, 2.67, 2.71, 2.84, 2.84]}, "next_atom_beyond_those_A": 3.47, "Voronoi_volume_A3": 13.5}, "nearest_atom_to_that_site_now_A": 2.33, "Nb_to_that_A": 2.64, "host_atoms_well_off_their_sites": 1, "over_the_lowest_form_eV": {"r²SCAN": 0.2}}, {"form": "D", "Nb": {"height_A": -0.98, "neighbours_A": {"O": [2.21], "Rh": [2.55, 2.55, 2.58, 2.62, 2.69, 2.69, 2.85, 2.9], "Al": [2.8]}, "next_atom_beyond_those_A": 3.4, "Voronoi_volume_A3": 14.6, "from_the_nearest_Rh_site_A": 0.14, "Bader_charge_e": 1.57, "moment_muB": -0.01}, "emptiest_Rh_site_before_it_was_emptied": {"height_A": -0.97, "neighbours_A": {"O": [2.33], "Al": [2.54], "Rh": [2.61, 2.61, 2.62, 2.62, 2.66, 2.67, 2.71, 2.84, 2.84]}, "next_atom_beyond_those_A": 3.47, "Voronoi_volume_A3": 13.5}, "nearest_atom_to_that_site_now_A": 2.39, "Nb_to_that_A": 2.49, "over_the_lowest_form_eV": {"r²SCAN": 1.02}}], "main_hops": [{"hop": 1, "between_forms": ["B", "D"], "atoms_that_move_A": [["Nb", 2.38], ["Al", 1.2]], "Nb_at_the_top": {"height_A": -0.98, "neighbours_A": {"O": [2.22], "Rh": [2.49, 2.54, 2.58, 2.62, 2.69, 2.74, 2.91, 2.98], "Al": [2.77]}, "next_atom_beyond_those_A": 3.36, "Voronoi_volume_A3": 14.8, "Bader_charge_e": 1.57, "moment_muB": -0.01}, "top_over_its_two_ends_eV": {"r²SCAN": [1.37, 0.5]}, "top_over_the_lowest_form_eV": {"r²SCAN": 1.51}}, {"hop": 2, "between_forms": ["one that isn't listed", "one that isn't listed"], "atoms_that_move_A": [["Rh", 2.48]], "Rh_at_the_top": {"height_A": -1.02, "neighbours_A": {"Rh": [2.43, 2.46, 2.47, 2.8, 2.86], "Al": [2.66], "O": [2.7, 2.78]}, "next_atom_beyond_those_A": 3.3, "Voronoi_volume_A3": 16.6, "Bader_charge_e": 0.02, "moment_muB": 0.28}, "top_over_the_lowest_form_eV": {"r²SCAN": 1.7}}, {"hop": 3, "between_forms": ["one that isn't listed", "one that isn't listed"], "atoms_that_move_A": [["Rh", 2.48]], "Rh_at_the_top": {"height_A": -0.97, "neighbours_A": {"Nb": [2.29], "Rh": [2.46, 2.54, 2.92], "Al": [2.68], "O": [2.7, 2.72]}, "next_atom_beyond_those_A": 3.01, "Voronoi_volume_A3": 16.6, "Bader_charge_e": -0.16, "moment_muB": 0.02}, "top_over_the_lowest_form_eV": {"r²SCAN": 1.73}}, {"hop": 4, "between_forms": ["A", "one that isn't listed"], "atoms_that_move_A": [["Rh", 2.5]], "Rh_at_the_top": {"height_A": -1.05, "neighbours_A": {"Rh": [2.42, 2.46, 2.47, 2.78, 2.86], "Al": [2.67], "O": [2.77, 2.85]}, "next_atom_beyond_those_A": 3.32, "Voronoi_volume_A3": 16.7, "Bader_charge_e": -0.01, "moment_muB": 0.22}, "top_over_the_lowest_form_eV": {"r²SCAN": 1.76}}, {"hop": 5, "between_forms": ["B", "C"], "atoms_that_move_A": [["Rh", 2.49]], "Rh_at_the_top": {"height_A": -0.99, "neighbours_A": {"Nb": [2.29], "Rh": [2.45, 2.55, 2.91], "Al": [2.69], "O": [2.76, 2.77]}, "next_atom_beyond_those_A": 3.02, "Voronoi_volume_A3": 16.7, "Bader_charge_e": -0.18, "moment_muB": 0.02}, "top_over_its_two_ends_eV": {"r²SCAN": [1.64, 1.58]}, "top_over_the_lowest_form_eV": {"r²SCAN": 1.78}}], "lowest_route_along_[-101]": {"hops_in_a_repeat": 14, "repeat_A": {"[-101]": 4.03, "[1-21]": 2.33}, "highest_hop": 5, "migration_barrier_eV": {"r²SCAN": 1.78, "PBEsol": 1.86, "RPBE": 1.66}}, "lowest_route_along_[1-21]": {"hops_in_a_repeat": 14, "repeat_A": {"[-101]": 4.03, "[1-21]": 2.33}, "highest_hop": 5, "migration_barrier_eV": {"r²SCAN": 1.78, "PBEsol": 1.86, "RPBE": 1.66}}}, {"defect": "Nb as an interstitial, or on a site beside an interstitial Rh atom", "not_calculated": "The learned potential put this defect's forms, and any routes that it found, over 1 eV above another's."}], "no_result": "These searches give no activation energy along the interface, since its energies there include the clean cell's own gain.", "run_times": ["search for forms and paths on the learned potential PET-MAD, 14 runs (107 to 164 atoms): 2 to 3,971 s each on 8 vCPUs (AMD EPYC, Intel Xeon).", "search for forms and paths on the learned potential PET-MAD, 2 runs (163 to 165 atoms): 1,436 to 2,681 s each on 16 vCPUs (AMD EPYC).", "force constants on the learned potential PET-MAD, from which DFT's optimiser starts, 6 runs (163 to 164 atoms): 76 to 208 s each on 8 vCPUs (AMD EPYC, Intel Xeon).", "r²SCAN relaxations of forms, paths and saddles in the DFT code, 9 runs (163 to 164 atoms): 13 to 99 s each on one H100.", "r²SCAN single point, with a search for lower electronic states, in the DFT code, 17 runs (107 to 164 atoms): 40 to 149 s each on one H100.", "PBEsol stresses of the perfect crystal, for its lattice, in the DFT code (1 atoms): 6 s on 16 vCPUs (AMD EPYC).", "PBEsol single point, with a search for lower electronic states, in the DFT code, 8 runs (107 to 164 atoms): 22 to 37 s each on one H100.", "RPBE stresses of the perfect crystal, for its lattice, in the DFT code (1 atoms): 5 s on 16 vCPUs (AMD EPYC).", "RPBE single point, with a search for lower electronic states, in the DFT code, 8 runs (107 to 164 atoms): 24 to 47 s each on one H100.", "r²SCAN single point, with a search for lower electronic states, in the DFT code, 2 runs (108 to 164 atoms): 37 to 96 s each on one H200.", "PBEsol single point, with a search for lower electronic states, in the DFT code (164 atoms): 34 s on one H200.", "RPBE single point, with a search for lower electronic states, in the DFT code (164 atoms): 40 s on one H200.", "r²SCAN relaxations of forms, paths and saddles in the DFT code, 7 runs (107 to 108 atoms): 297 to 773 s each on 8 vCPUs (AMD EPYC 9755, Intel Xeon, Intel Xeon 6975P-C)."]}